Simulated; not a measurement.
{"formula": "ZrTeS", "space_group": "P6_3mc", "property": "one free layer's structure and bands, and the energy to peel it off the crystal", "method": {"name": "r²SCAN+rVV10, with HSE06 for the gap that is marked so", "program": "dft", "known_error": "In our tests its exfoliation energies lay within the wide scatter of measurements for three crystals and 35% under the one measurement for a fourth, the gaps of 11 monolayers were on average a fifth narrower than tunnelling spectra give on a substrate (which itself narrows them), and the ionisation energies of three dichalcogenides were within 0.15 eV of the usual values on a substrate, so that with the narrow gaps their affinities came out 0.4 to 0.6 eV too large, while wide-gap BN's ionisation energy was 1.5 eV too small. Those tests were all without HSE06."}, "notes": ["The layer is polar, so its ionisation energies and affinities are for its lower face and then its upper one, by the heights in its structure.", "The layer's other figures leave out spin–orbit coupling.", "The shortest contact between the crystal's layers is Te–S.", "The layer was relaxed with about 14 Å of vacuum between its images, keeping its symmetry, and wasn't tested for distortions or unstable vibrations. Its cell is converged to about 0.3% by its stress, with any steps made between relaxations in fixed cells.", "The space group and the ground state are the bulk crystal's, as are the sizes of the errors in the later notes, though their warnings about the method hold for the layer too."], "caution": "Some of these results are doubtful; see the notes after them.", "values": {"exfoliation_energy_meV_per_Å2": 17.7, "exfoliation_energy_meV_per_atom": 75, "layer_band_gap_eV": 0.16, "layer_gap_is_direct": false, "layer_least_direct_gap_eV": 0.55, "layer_valence_top_at": "Γ", "layer_conduction_bottom_at": "M", "layer_band_gap_hse06_eV": 0.43, "layer_band_gap_with_spin_orbit_eV": 0.0, "layer_ionisation_energy_eV": [4.92, 4.96], "layer_electron_affinity_eV": [4.76, 4.8], "layer_step_in_vacuum_level_eV": 0.04, "layer_magnetic_order": "none", "layer_thickness_between_outermost_nuclei_Å": 3.18, "layer_strain_when_freed_percent": 0.0, "layer_spacing_in_the_crystal_Å": 6.42, "shortest_contact_between_layers_Å": 3.92}, "structure": {"free_layer": {"layer_group_in_its_standard_setting": "p3m1", "cell": {"a": 3.833, "b": 3.833, "gamma": 120.0}, "columns": ["element", "x", "y", "height_Å"], "atoms": [["Zr", 0.0, 0.0, -0.309], ["Te", 0.6667, 0.3333, 1.59], ["S", 0.3333, 0.6667, -1.59]], "relaxed_in": "r²SCAN+rVV10"}, "bulk_crystal": {"cell": {"a": 3.833, "c": 12.849}, "sites": [["Zr", "2b", "1/3", "2/3", 0], ["Te", "2a", 0, 0, 0.1478], ["S", "2b", "1/3", "2/3", 0.4]], "relaxed_in": "r²SCAN+rVV10", "starting_structure": "a calculated one from the Open Quantum Materials Database"}}, "ground_state": {"method": "r²SCAN+rVV10", "program": "dft", "energy_above_hull_meV_per_atom": 10, "magnetic_order": "none"}, "notes_on_the_results": {"notes": ["Where the edges lie is less sure than the gap, since other valleys may come close.", "In HSE06, by the DFT code, at the same positions and without spin–orbit coupling or a dipole correction, the layer's gap is 0.43 eV, indirect by 0.45 eV. The crystal's gap in HSE06 is 0.31 eV.", "In the DFT code's r²SCAN+rVV10, with no dipole correction, the layer's gap is none, or under 0.05 eV, with spin–orbit coupling and 0.16 eV without. The coupling may have inverted the bands, which wasn't tested.", "The remaining notes are on the crystal's structure and ground state.", "The crystal's relaxation began in space group Cmc2_1 with 6 atoms in the primitive cell, and ended within 0.03 Å of the higher symmetry of space group P6_3mc.", "The ground state's bands, in r²SCAN+rVV10, touch or overlap only slightly, and that functional can close a real gap.", "Spin–orbit coupling takes the ground state's density of states at the Fermi level from 0.04 to 0.14 per eV per atom."]}, "run_times": {"this_property": ["r²SCAN+rVV10 single point, 4 runs (6 atoms, 1,350 k-points): 9 to 24 s each on 16 vCPUs (AMD EPYC), summing to 68 s.", "r²SCAN+rVV10 single point, 5 runs (3 atoms, cell with vacuum): from 6 s (64 k-points) to 22 s (225 k-points, spin-polarised) on 4 vCPUs (AMD EPYC), summing to 71 s.", "r²SCAN+rVV10 relaxation in a fixed cell, 2 runs (3 atoms, 225 k-points, cell with vacuum): 9 s (5 steps) and 11 s (4 steps) on 4 vCPUs (AMD EPYC).", "r²SCAN+rVV10 single point with band energies, 4 runs (3 atoms, 64 k-points, cell with vacuum): from 10 s (bands at 31 k-points) to 13 s (bands at 95 k-points) on 4 vCPUs (AMD EPYC), summing to 46 s.", "HSE06 single point with band energies, 3 runs: from 12 s (3 atoms, 98 k-points, bands at 4 k-points, cell with vacuum) to 28 s (6 atoms, 96 k-points, bands at 4 k-points) on 16 vCPUs (AMD EPYC), summing to 57 s.", "HSE06 single point (6 atoms, 96 k-points): 13 s on 16 vCPUs (AMD EPYC).", "r²SCAN+rVV10+SOC single point with band energies (3 atoms, 98 k-points, bands at 10 k-points, cell with vacuum): 14 s on 4 vCPUs (AMD EPYC).", "Together these used 47 vCPU-minutes."]}}